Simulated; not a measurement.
{"formula": "Hf4C2SbP", "space_group": "P-6m2", "property": "electric field gradients and quadrupole couplings", "method": {"name": "r²SCAN", "program": "dft", "known_error": "In our tests on 74 crystals, 83 quadrupole couplings of various elements lay typically 10% from the measured ones, and within 25% four times in five, though small ones can be far off."}, "notes": ["The gradients are for atoms at rest. Vzz is the tensor's principal value of largest size. A coupling is the size of eQVzz/h, for the isotope's tabulated quadrupole moment Q (Stone, IAEA, INDC(NDS)-0833, 2021). A site's number counts its element's sites in the structure's order.", "Spin–orbit coupling is left out, which can move the gradients at and beside Hf and Sb. In our tests it moved some heavy elements' by next to nothing, and Bi's in Bi₂Se₃ by over half."], "caution": "Some of these results are doubtful; see the notes after them.", "values": {"sites": {"Hf1": {"Vzz_1e21_V_per_m2": -4.61, "asymmetry": 0.0, "isotope": "177Hf", "quadrupole_coupling_size_MHz": 376, "highest_NQR_line_MHz": 80.5}, "Hf2": {"Vzz_1e21_V_per_m2": 7.08, "asymmetry": 0.0, "isotope": "177Hf", "quadrupole_coupling_size_MHz": 577, "highest_NQR_line_MHz": 124}, "C": {"Vzz_1e21_V_per_m2": 0.17, "asymmetry": 0.0}, "Sb": {"Vzz_1e21_V_per_m2": -19.6, "asymmetry": 0.0, "Vzz_axis": "along c", "isotope": "121Sb", "quadrupole_coupling_size_MHz": 258, "highest_NQR_line_MHz": 77.4}, "P": {"Vzz_1e21_V_per_m2": -0.12, "asymmetry": 0.0}}}, "structure": {"cell": {"a": 3.409, "c": 12.893}, "sites": [["Hf", "2g", 0, 0, 0.3644], ["Hf", "2h", "1/3", "2/3", 0.1741], ["C", "2i", "2/3", "1/3", 0.2668], ["Sb", "1a", 0, 0, 0], ["P", "1d", "1/3", "2/3", 0.5]], "relaxed_in": "r²SCAN", "starting_structure": "a calculated one from the Open Quantum Materials Database"}, "ground_state": {"method": "r²SCAN", "program": "dft", "energy_above_hull_meV_per_atom": 62, "magnetic_order": "none"}, "notes_on_the_results": {"notes": ["By Löwdin's projections, Sb's p orbital along the axis of Vzz holds 1.32 electrons, and the two across it 1.11 each on average. These counts move charge from anions to cations, so they compare only between sites with like neighbours, and to about 0.03 electron. In our tests such counts followed large changes of a gradient, but not always those of about 10%.", "At Hf1, Hf2, C and P, a coarser mesh of k-points may change the gradient by up to a quarter, or by 0.04 × 10²¹ V/m² where it is small."]}, "run_times": {"this_property": ["r²SCAN single point with electric field gradients (8 atoms, 4,032 k-points): 24 s on 16 vCPUs (AMD EPYC).", "r²SCAN single point with electric field gradients (8 atoms, 1,805 k-points): 49 s on 4 vCPUs (AMD EPYC).", "r²SCAN single point (8 atoms, 900 k-points): 45 s on 4 vCPUs (AMD EPYC).", "Together these used 13 vCPU-minutes."]}}